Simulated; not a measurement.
{"formula": "BaBi2O4", "space_group": "C2/m", "property": "point defect", "of": {"defect": "interstitial Bi"}, "method": {"name": "DD-RSH-CAM supercell at one k-point, with the atoms held where r²SCAN+rVV10 left them after a search in PBEsol, and corrected for its size", "program": "VASP 6.6.1, with our DFT code for the band gap and the permittivities, and pydefect 0.10.1 for the correction", "known_error": "This sort of defect wasn't checked systematically, but donors' levels deeper than 0.1 eV were 0.4 eV from measured ones on average, and anion vacancies' 0.2 eV."}, "notes": ["Charges from +5 to +1 were calculated, in a supercell of 56 atoms whose images lie 10.7 Å apart. There, at one mean-value k-point, away from Γ, VASP relaxed 19 defect structures with PBEsol, and then, with r²SCAN+rVV10, the best at each charge that the defect held. A relaxation stops, often at its first step in the second functional, once it is predicted to gain under 4 meV more in the first or 8 meV in the second, and that gain is counted. One that runs out of steps may have up to 50 meV left. The size correction (after Kumagai and Oba) uses a static permittivity of 9 to 38 by axis.", "Only its likeliest places were calculated, so a lower one may have been missed. Only the nearest neighbours are listed, so longer bonds may be left out.", "In our tests on nine oxides of Zn, Cd or main-group metals, DD-RSH-CAM's gap was always wider than the measured one, by 0.7 eV on average. So this gap may be too wide, and levels may lie nearer one edge or both than is given.", "The remaining notes are on the crystal's structure and ground state.", "Without spin–orbit coupling, a wide gap in r²SCAN+rVV10 of an oxide of Bi is typically within about 10% of the measured edge of absorption.", "With spin–orbit coupling a gap in r²SCAN+rVV10 is usually too narrow, so it needn't be nearer the real one than the gap without."], "caution": "Some of these results are doubtful; see the notes after them.", "values": {"host_band_gap_eV": 4.54, "stable_charges": null, "transition_levels": [{"charges": "+5/+3", "above_valence_band_eV": null, "below_conduction_band_eV": null}, {"charges": "+3/+1", "above_valence_band_eV": 2.82, "below_conduction_band_eV": 1.72}, {"charges": "+1/0", "above_valence_band_eV": null, "below_conduction_band_eV": null}]}, "structure": {"cell": {"a": 19.614, "b": 4.425, "c": 6.076, "beta": 91.65}, "sites": [["Ba", "4i", 0.232, 0, 0.2672], ["Bi", "4i", 0.0993, 0, 0.8142], ["Bi", "4i", 0.4296, 0, 0.736], ["O", "4i", 0.0843, 0, 0.165], ["O", "4i", 0.2022, 0, 0.8403], ["O", "4i", 0.3367, 0, 0.5785], ["O", "4i", 0.4033, 0, 0.0739]], "relaxed_in": "r²SCAN+rVV10", "starting_structure": "a calculated one, made by putting other elements into a structure from the Materials Project or the Crystallography Open Database and relaxing it with the learned potential PET-OMat"}, "ground_state": {"method": "r²SCAN+rVV10", "program": "our DFT code", "energy_above_hull_meV_per_atom": 0, "magnetic_order": "none"}, "notes_on_the_results": {"notes": ["VASP then ran DD-RSH-CAM on five of the defect's structures and on the perfect cell, with the atoms held. Those are the states that were stable in r²SCAN or might become so, and the hybrid hasn't tested any other charge. The valence-band top is the perfect cell's highest level, moved by r²SCAN's step from its k-point to the true top, and the gap of 4.5 eV is DD-RSH-CAM's by our DFT code. These values leave out spin–orbit coupling, which narrows the ground state's gap by 0.16 eV. DD-RSH-CAM's share of exact exchange falls from 100% at short range to 21% at long range, which is the inverse of the crystal's electronic permittivity, and is half way between at 0.4 Å.", "The study in r²SCAN has these doubts. At a charge of +5, but for the move of the valence-band top to HSE06's, holes are bound hardly more deeply than in the perfect crystal, if at all, and may lie on the host. So that charge isn't counted. Whether a charge more positive than +3 is stable isn't known, since that turns on an energy that this method can't give. No charge more negative than +1 was calculated. The defect may rearrange again to take more carriers, so which of those are stable isn't known. The hybrid ran only on its structures, so a level beside a charge of +5 and 0 isn't settled here either.", "As the Fermi level rises through the gap, the defect's charge seems to go from +5 to +3, then +1, then 0. (+5/+3) isn't settled, and came out 0.77 eV above the valence-band top and 3.77 eV below the conduction-band bottom. It takes more than one electron at once, but there the charge +4 lies 0.06 eV higher, so near that a negative U isn't shown. (+3/+1) lies 2.82 eV above the valence-band top and 1.72 eV below the conduction-band bottom. It takes more than one electron at once (negative U), and there the charge +2 lies 0.47 eV higher. (+1/0) isn't settled: at a charge of 0, its electron might trap itself in so polar a crystal, and no distortion that would trap it was calculated. It isn't known whether the defect can turn negative.", "Counting from the valence-band top, the study from r²SCAN+rVV10's energies, in HSE06's gap of 3.7 eV, has (+5/+3) at 0.30 eV; (+3/+1) at 2.18 eV; (+1/0) not settled. That puts (+5/+3) 3.42 eV and (+3/+1) 1.54 eV below HSE06's conduction-band bottom. Not all of that study's levels are settled.", "At a charge of +3, it has 5 O at 2.16 to 2.34 Å, and one Ba atom has moved 1.2 Å away from it. At a charge of +1, it has 4 O at 2.26 to 2.52 Å, and one Ba atom has moved 1.0 Å away from it. At a charge of +5, it has 5 O at 2.04 to 2.12 Å, and one Ba atom has moved 0.9 Å away from it.", "At a charge of +5, DD-RSH-CAM leaves a force of 1.0 eV/Å, net of any in the perfect cell, on an atom, so that state might gain up to some tenths of an eV by relaxing.", "At a charge of +5 and +3 at least one starting structure didn't settle, or rearranged the whole cell, and is left out. At a charge of +5 the correction for the cell's size is 4.0 eV. It takes the charge as a point, and hasn't been tested here at so high a charge, so what rests on that state is less sure than usual.", "The remaining notes are on the crystal's structure and ground state.", "The crystal's relaxation moved far from the starting structure."]}, "run_times": {"this_property": ["Our DFT code, r²SCAN DFPT permittivity and Born charges with their ground state (14 atoms, 36 k-points, further k-points of its own for the field's response): 69 s on 4 vCPUs (Intel Xeon Platinum 8259CL).", "Our DFT code, RPA@r²SCAN dielectric matrix at one q-point with its ground state (14 atoms, 4 k-points, 1,100 empty bands, 150 eV screening cutoff): 29 s on 16 vCPUs (Intel Xeon).", "Our DFT code, DD-RSH-CAM single point (14 atoms, 25 k-points): 77 s on 16 vCPUs (AMD EPYC).", "Our DFT code, DD-RSH-CAM's screened stand-in single point with band energies (14 atoms, 25 k-points, bands at 6 k-points): 1.8 min on 16 vCPUs (Intel Xeon).", "Our DFT code, r²SCAN single point (14 atoms, 36 k-points): 8 s on 4 vCPUs (AMD EPYC 9R45).", "Our DFT code, r²SCAN single point (14 atoms, 144 k-points): 12 s on 16 vCPUs (AMD EPYC).", "Our DFT code, r²SCAN single point with band energies, 4 runs (14 atoms): from 13 s (100 k-points, bands at 4 k-points) to 29 s (36 k-points, bands at 90 k-points) on 4 vCPUs (Intel Xeon), summing to 86 s.", "Our DFT code, HSE06 single point with band energies (14 atoms, 25 k-points, bands at 6 k-points): 93 s on 16 vCPUs (AMD EPYC).", "Our DFT code, r²SCAN DFPT Γ-point phonons, permittivity and Born charges with their ground state (14 atoms, 36 k-points, further k-points of its own for the field's response): 1.7 min on 4 vCPUs (Intel Xeon 6975P-C).", "pydefect, finite-size charge corrections, 30 runs: 1 to 3 s each on 4 vCPUs (AMD EPYC), summing to 72 s.", "Its runs, timed or not, include those on the perfect crystal, and the semilocal search for the defect's structures."]}}